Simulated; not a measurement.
{"formula": "YbMg2RuH8", "space_group": "P-3m1", "property": "effective masses", "method": {"name": "r²SCAN without spin–orbit coupling or phonons, as the bare bands' conductivity masses, averaged over each edge's carriers at 300 K", "program": "The DFT code and BoltzTraP2 26.3.1", "known_error": "Our tests don't cover masses that fail their checks, or that are from a gap under 0.1 eV."}, "notes": ["Carrier masses, by BoltzTraP2 on the DFT code's bands in r²SCAN without spin–orbit coupling, whose gap is 0.08 eV. They are averaged over the carriers in all of a band edge's valleys at 300 K, with one relaxation time. The figures in these notes are only a guide, and aren't given as values.", "Values are capped at 50 mₑ. A heavier mass is only rough, and the interpolation's noise can make it far too light.", "r²SCAN puts ytterbium's filled 4f states too high, so the holes here may be theirs where a real crystal's aren't.", "The remaining notes are on the crystal's structure and ground state.", "r²SCAN binds trivalent Yb too weakly, by about 0.6 eV for each Yb atom beyond its usual error, and divalent YbCl₂ by 0.4, in our tests against measurement.", "r²SCAN puts ytterbium's filled 4f states too high, so the real gap may be much wider than r²SCAN's."], "caution": "Some of these results are doubtful; see the notes after them.", "structure": {"cell": {"a": 4.554, "c": 6.235}, "sites": [["Yb", "1a", 0, 0, 0], ["Mg", "2d", "1/3", "2/3", 0.3617], ["Ru", "1b", 0, 0, 0.5], ["H", "2d", "1/3", "2/3", 0.0576], ["H", "6i", 0.168, 0.832, 0.6655]], "relaxed_in": "r²SCAN", "starting_structure": "a calculated one from the Alexandria database"}, "values": {"electron_mass_mₑ": null, "hole_mass_mₑ": null}, "ground_state": {"method": "r²SCAN", "program": "dft", "energy_above_hull_meV_per_atom": 25, "magnetic_order": "none"}, "notes_on_the_results": {"notes": ["Electrons, whose edge lies at M: 0.64 mₑ in the ab plane and 0.51 along c, with a harmonic mean of 0.59. Their density-of-states mass, with all bands and valleys, is 1.25 mₑ. At the edge's own wavevector, the next band lies 2.07 eV higher. Among the states within 0.1 eV of the edge, that vertical distance falls to about 1.37 eV.", "Holes, whose edge lies at A: 5.53 mₑ in the ab plane and 180 along c, with a harmonic mean of 8.17. Their density-of-states mass, with all bands and valleys, is 6.99 mₑ. At the edge's own wavevector, the next band lies 0.14 eV lower. Among the states within 0.1 eV of the edge, that vertical distance falls to about 0.04 eV.", "With a gap under 0.1 eV the masses are unsure, since a slight error in the levels could close it, or change a light mass greatly.", "The remaining notes are on the crystal's structure and ground state.", "Spin–orbit coupling takes the ground state's density of states at the Fermi level from 0.00 to 1.75 per eV per atom."]}, "run_times": {"this_property": ["r²SCAN single point with band energies (12 atoms, 525 k-points, bands at 62 k-points): 6 s on 4 vCPUs (AMD EPYC).", "r²SCAN single point with band energies, 4 runs (12 atoms, 525 k-points): from 7 s (bands at 174 k-points) to 12 s (bands at 168 k-points) on 16 vCPUs (Intel Xeon), summing to 35 s.", "BoltzTraP2, band interpolation and Boltzmann transport (12 atoms, 8 bands, 364 irreducible k-points): 10 s on 4 vCPUs (AMD EPYC).", "Together these used 10 vCPU-minutes."]}}